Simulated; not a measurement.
{"formula": "Sc6SiTe2", "space_group": "Pnma", "property": "relaxed structure and formation energy", "method": {"name": "r²SCAN", "program": "dft", "known_error": "On compounds other than oxides and halides in our tests, it missed measured formation enthalpies by 0.06 eV per atom and volumes by 1.6% on average. Its competing phases and elements may have used any of our builds. Put on one zero, their energies agreed within 0.13 meV per atom in nine of ten, but about one magnetic run in fifty ended in another state."}, "notes": ["A learned potential took the relaxation's first steps, and DFT finished it. No distortion of lower symmetry was looked for, except any that an order of spins or orbitals brings, so the crystal may be unstable against one.", "The values with spin–orbit coupling rest on a further run, with no atom moved and the spins started along c. All the others leave it out.", "The hull is built from a list of measured and predicted phases of these elements, in the same method. Most of those were relaxed by a learned potential and then loosely by DFT, which in a few left the potential's cell as it was.", "In our tests the cohesive energies of 22 transition metals missed by 0.4 eV per atom on average, and a compound carries its elements' errors in proportion.", "The states at the Fermi level are averaged over about 0.1 eV.", "A label such as Sc1 counts that element's sites, in the structure's order.", "The formation energy is relative to hcp Sc (ferromagnetic in r²SCAN, unlike the real metal; the moments lower that metal by about 40 meV per Sc atom), diamond Si and trigonal Te.", "Our list of phases has no other structure of this formula, so none was compared."], "caution": "Some of these results are doubtful; see the notes after them.", "values": {"formation_energy_eV_per_atom": -0.874, "energy_above_hull_meV_per_atom": 0, "cohesive_energy_eV_per_atom": 4.58, "band_gap_eV": 0.0, "states_at_fermi_level_per_eV_per_atom": 0.58, "unenhanced_sommerfeld_coefficient_mJ_per_K2_per_mol_of_atoms": 1.37, "density_g_per_cm3": 4.47, "volume_Å3_per_atom": 22.85, "magnetic_order": "antiferromagnetic", "kind_of_order_is_decided_in_this_method": false, "net_moment_μB_per_formula_unit": 0.0, "formation_energy_with_spin_orbit_eV_per_atom": -0.869, "band_gap_with_spin_orbit_eV": 0.0, "states_at_fermi_level_with_spin_orbit_per_eV_per_atom": 0.58, "dimensions_of_bonding": 3, "is_polar": false, "nearest_neighbours_Å": {"Sc–Si": 2.74, "Sc–Te": 2.87}, "neighbours": {"Sc1": "1 Te at 2.92 Å, 10 Sc at 3.01 to 3.58 Å and 1 Si at 3.03 Å", "Sc2": "2 Si at 2.83 Å, 1 Te at 2.94 Å and 9 Sc at 3.01 to 3.58 Å", "Sc3": "2 Si at 2.74 Å, 3 Te (1 at 2.87 and 2 at 3.01 Å) and 6 Sc at 3.19 to 3.65 Å", "Sc4": "4 Te (1 at 2.96, 2 at 3.05 and 1 at 3.09 Å), 1 Si at 3.08 Å and 4 Sc (2 at 3.16 and 2 at 3.29 Å)", "Sc5": "4 Te (2 at 2.96 and 2 at 2.99 Å) and 5 Sc (4 at 3.30 and 1 at 3.35 Å)", "Sc6": "3 Si (2 at 2.79 and 1 at 3.01 Å), 2 Te at 3.02 Å and 8 Sc at 3.33 to 3.65 Å", "Si": "9 Sc at 2.74 to 3.08 Å", "Te1": "7 Sc at 2.87 to 3.02 Å", "Te2": "8 Sc at 2.94 to 3.09 Å"}, "shortest_distances_of_other_pairs_Å": {"Si–Si": 3.98}, "lowest_mixture_of_other_formulas": [{"formula": "Sc8SiTe3", "space_group": "Pm", "share_of_atoms": 0.889, "formation_energy_eV_per_atom": -0.886, "structure_is_by_analogy": true}, {"formula": "Sc5Si3", "space_group": "P6_3/mcm", "share_of_atoms": 0.099, "formation_energy_eV_per_atom": -0.81, "structure_is_from": "the Materials Project"}, {"formula": "Sc", "share_of_atoms": 0.012}], "energy_above_that_mixture_meV_per_atom": -6}, "structure": {"cell": {"a": 19.479, "b": 3.982, "c": 10.604}, "sites": [["Sc", "4c", 0.0043, 0.25, 0.1087], ["Sc", "4c", 0.1065, 0.25, 0.8282], ["Sc", "4c", 0.1535, 0.25, 0.5399], ["Sc", "4c", 0.2749, 0.25, 0.2491], ["Sc", "4c", 0.3621, 0.25, 0.5696], ["Sc", "4c", 0.4774, 0.25, 0.881], ["Si", "4c", 0.4232, 0.25, 0.1471], ["Te", "4c", 0.1238, 0.25, 0.2751], ["Te", "4c", 0.2377, 0.25, 0.966]], "relaxed_in": "r²SCAN", "before_relaxation": {"source": "a guess, made by putting other elements into another crystal's structure, and relaxing or resizing it with learned potentials", "space_group": "Pnma", "cell": {"a": 19.632, "b": 3.928, "c": 10.655}, "sites": [["Sc", "4c", 0.0049, 0.25, 0.1109], ["Sc", "4c", 0.1073, 0.25, 0.8268], ["Sc", "4c", 0.1528, 0.25, 0.5404], ["Sc", "4c", 0.2748, 0.25, 0.2487], ["Sc", "4c", 0.3617, 0.25, 0.5681], ["Sc", "4c", 0.4763, 0.25, 0.8806], ["Si", "4c", 0.4248, 0.25, 0.1478], ["Te", "4c", 0.1249, 0.25, 0.2747], ["Te", "4c", 0.2385, 0.25, 0.9676]]}}, "notes_on_the_results": {"notes": ["Through its 1 to 4 Te, each Sc shares a face with 0 to 1 Sc, edges with 0 to 7 Sc, and corners with 6 to 18 Sc (Sc–Te–Sc 64 to 143°). That count leaves out Si.", "The relaxed crystal is itself among the listed phases, one built by analogy with a form of Sc₆PdTe₂.", "The magnetic order is undecided, since the lowest states are too close to rank with confidence. Only some starts reach its moments, and DFT often gives such a metal moments that the real one lacks, so this one's may not be real."]}, "run_times": {"relaxation_and_ground_state": ["The learned potential PET-MAD, first guess at the structure, which DFT may not use (36 atoms): 11 s on 4 vCPUs (Intel Xeon).", "r²SCAN single point, 19 runs: from 20 s (36 atoms, 72 k-points, light settings) to 12 min (72 atoms, 36 k-points, spin-polarised, light settings) on 16 vCPUs (AMD EPYC), summing to 54 min.", "r²SCAN relaxation, 5 runs: from 34 s (36 atoms, 48 k-points, 5 steps) to 7.1 min (72 atoms, 24 k-points, spin-polarised, 5 steps) on 16 vCPUs (AMD EPYC), summing to 20 min.", "r²SCAN single point with band energies (72 atoms, 60 k-points, bands at 69 k-points, spin-polarised): 10 min on 16 vCPUs (AMD EPYC).", "r²SCAN single point with density of states (72 atoms, 18 k-points, 144-point k-mesh for the density of states, spin-polarised): 4.3 min on 16 vCPUs (AMD EPYC).", "r²SCAN+SOC single point with density of states (72 atoms, 18 k-points, 144-point k-mesh for the density of states): 25 min on 16 vCPUs (AMD EPYC).", "Together these used 30 vCPU-hours."]}}